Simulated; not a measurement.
{"material": "C2/m TaTe₂(20-1) on Fm-3m NiSi₂(111)", "family": "joints between two conductors", "design": {"substrate": "NiSi2", "film": "TaTe2", "fit": 1}, "method": "One abrupt interface between two stoichiometric slabs in vacuum, at 0 K, with the film strained to the substrate. Indices are on the axes of each space group's standard setting. Each crystal was relaxed beforehand in r²SCAN+rVV10 in VASP. The learned potential PET-MAD ranked its faces and endings, and with D3 chose the arrangement, and but for magnetic metals and some other magnets set the film's thinning and inner displacements and each slab's far face, which DFT holds as they are. r²SCAN+rVV10 in our DFT code (PAW, 480 eV, dipole correction) relaxed up to 6 Å on each side of the interface, and the same atoms of each slab alone, for up to three pairs of endings. The values are those of the pair with the highest work of separation less the cost of its two cuts, which is the potential's less what the bare slabs gain in DFT.", "check_against_measurements": {"summary": "The works were compared with published values for 30 pairs. The 6 pairs of solid elements, whose values rest on estimated surface energies, were 0.27 J/m² off (root mean square), but the 24 of a metal on a carbide, nitride or boride, mostly measured as liquid drops and then raised by 28% (the median by which the solid metals' calculated surface energies exceed their liquids' measured surface tensions), were 1.3 J/m² too high on average, and their differences hardly beat predicting none (1.15 against 1.26 J/m²). The work functions of 41 faces, nearly all of elements, were 0.31 eV off, and 0.11 eV too low on average. Works between other compounds, and the distance, are unchecked. About a fifth of the library was added after this comparison: most of its magnets, ordered alloys and semimetals, every crystal of over 24 atoms, and those with Pr, Nd or a noble gas.", "properties": {"work of separation": {"bar": "missed, with an error in a change of 1.18 J/m², against a bar of 0.45 and 1.44 for predicting no change", "least_change_taken_as_resolved": "1.45 J/m²"}, "contact potential": {"bar": "missed, with an error in a change of 0.41 eV, against a bar of 0.30 and 0.82 for predicting no change", "least_change_taken_as_resolved": "0.45 eV"}}}, "warnings": ["Nothing tests how far the two crystals would react in time, or whether this interface could be grown. Other faces, endings or oxygen contents can give very different values."], "substrate": {"formula": "NiSi2", "space_group": "Fm-3m", "lattice_lengths_A": [5.375, 5.375, 5.375], "face": "(111)", "cells_in_the_ending": 1, "outer_planes_before_relaxing": "Si, Ni at 0.8 Å, Si at 1.6 Å", "on_the_relaxed_bare_face": "each element's outermost atom lies at a depth of 0.0 Å for Si and 0.7 Å for Ni", "bare_work_function_eV": 4.65}, "film": {"formula": "TaTe2", "space_group": "C2/m", "lattice_lengths_A": [14.91, 3.671, 9.456], "face": "(20-1)", "cells_in_the_ending": 1, "outer_planes_before_relaxing": "Te₂, Te at 0.6 Å, Ta₃ at 2.0 Å", "on_the_relaxed_bare_face": "each element's outermost atom lies at a depth of 0.0 Å for Te and 1.9 Å for Ta", "note": "The lattice lengths are the unstrained crystal's, and the bare levels the strained film's.", "bare_work_function_eV": 4.89}, "fit": "1 cell of TaTe₂(20-1) on 3 of NiSi₂(111), with [010] along [10-1], in 37.5 Å² and 54 atoms; the film is strained by +3.5% and +2.0% in the plane and −2.1% along its normal", "values": {"work_of_separation_J_per_m2": 0.73, "shortest_distance_across_A": 2.63, "contact_potential_eV": 0.24}, "standard_errors": {}, "definitions": {"work_of_separation_J_per_m2": "The energy to part the interface into two relaxed slabs, with the film still strained.", "shortest_distance_across_A": "The shortest distance between an atom of the substrate and one of the film.", "contact_potential_eV": "The film's work function less the substrate's, on the bare faces that join."}, "search": ["the learned potential PET-MAD, with D3's dispersion, relaxed 32 placings, and has a work of separation of 0.90 J/m² for this one", "NiSi₂ ends, before relaxing and in one cell of its face, in Si, Ni at 0.8 Å, Si at 1.6 Å", "TaTe₂ ends, before relaxing and in one cell of its face, in Te₂, Te at 0.6 Å, Ta₃ at 2.0 Å"], "other_endings": [], "bonding": "shortest distance across 2.63 Å (Te–Si, the film's atom first); contacts within 1.17 times their covalent radii and 0.7 Å of both atoms' shortest: Te–Si 8.0 per nm² at 2.63–2.79 Å", "structure": {"cell_A": [[3.8, 0.0, 0.0], [-1.9, 9.874, 0.0], [0.0, 0.0, 38.4]], "symbols": "Si Ni Si Si Ni Si Si Ni Si Si Ni Si Si Ni Si Si Ni Si Si Ni Si Si Ni Si Si Ni Si Si Ni Si Si Ni Si Si Ni Si Te Te Te Ta Ta Ta Te Te Te Te Te Te Ta Ta Ta Te Te Te", "substrate_atoms": 36, "positions_from_the_learned_potential_A": [[-0.0, 2.2, 7.35], [3.8, 0.0, 8.11], [1.9, 1.1, 8.83], [3.8, 0.0, 10.4], [1.9, 1.1, 11.2], [-0.0, 2.2, 11.95], [1.9, 1.1, 13.51], [-0.0, 2.19, 14.26], [0.0, 0.0, 15.06], [0.0, 2.17, 16.64], [-0.0, 0.0, 17.36], [1.9, 1.11, 18.22], [1.9, 5.49, 7.35], [1.9, 3.3, 8.11], [-0.0, 4.39, 8.83], [1.9, 3.29, 10.4], [-0.0, 4.39, 11.2], [1.9, 5.49, 11.95], [-0.0, 4.38, 13.51], [1.9, 5.48, 14.25], [1.9, 3.28, 15.03], [1.9, 5.48, 16.6], [1.9, 3.28, 17.31], [0.0, 4.39, 18.01], [-0.0, 8.78, 7.35], [-0.0, 6.59, 8.11], [1.9, 7.68, 8.83], [-0.0, 6.58, 10.4], [1.9, 7.68, 11.2], [-0.0, 8.78, 11.95], [1.9, 7.68, 13.51], [-0.0, 8.78, 14.26], [-0.0, 6.59, 15.0], [-0.0, 8.81, 16.63], [0.0, 6.58, 17.26], [1.9, 7.67, 18.03], [0.02, 6.51, 31.05], [1.92, 9.65, 31.01], [1.92, 3.17, 30.57], [1.92, 5.79, 29.19], [0.02, 8.66, 29.14], [0.02, 1.64, 29.08], [0.02, 4.26, 27.72], [1.92, 7.68, 27.28], [1.92, 0.91, 27.22], [1.91, 3.29, 24.36], [0.01, 6.4, 24.29], [-1.89, 9.87, 23.88], [0.01, 2.59, 22.49], [1.91, 5.35, 22.43], [0.01, 8.33, 22.44], [1.9, 1.04, 21.01], [0.01, 4.44, 20.61], [1.91, 7.55, 20.65]], "relaxed_positions_A": [[-0.0, 2.2, 7.35], [3.8, 0.0, 8.11], [1.9, 1.1, 8.83], [3.8, 0.0, 10.4], [1.9, 1.1, 11.2], [-0.0, 2.2, 11.95], [1.89, 1.11, 13.51], [-0.01, 2.2, 14.28], [-0.02, 0.02, 15.1], [-0.02, 2.19, 16.68], [-0.01, 0.03, 17.38], [1.89, 1.13, 18.25], [1.9, 5.49, 7.35], [1.9, 3.3, 8.11], [-0.0, 4.39, 8.83], [1.9, 3.29, 10.4], [-0.0, 4.39, 11.2], [1.9, 5.49, 11.95], [-0.01, 4.39, 13.51], [1.89, 5.49, 14.26], [1.88, 3.29, 15.07], [1.89, 5.49, 16.63], [1.89, 3.3, 17.34], [-0.01, 4.42, 18.03], [-0.0, 8.78, 7.35], [-0.0, 6.59, 8.11], [1.9, 7.68, 8.83], [-0.0, 6.58, 10.4], [1.9, 7.68, 11.2], [-0.0, 8.78, 11.95], [1.89, 7.7, 13.52], [-0.01, 8.8, 14.28], [-0.02, 6.6, 15.03], [-0.01, 8.83, 16.67], [-0.01, 6.6, 17.27], [1.89, 7.68, 18.02], [0.01, 6.41, 31.02], [1.91, 9.55, 30.98], [1.91, 3.07, 30.54], [1.91, 5.7, 29.16], [0.01, 8.56, 29.11], [0.01, 1.54, 29.05], [0.01, 4.16, 27.7], [1.91, 7.58, 27.26], [1.91, 0.82, 27.2], [1.89, 3.29, 24.39], [-0.01, 6.39, 24.37], [-1.91, 9.83, 23.89], [-0.01, 2.58, 22.54], [1.9, 5.43, 22.48], [-0.01, 8.26, 22.45], [1.89, 1.04, 21.04], [-0.01, 4.46, 20.67], [1.89, 7.58, 20.64]], "largest_force_eV_per_A": 0.031}, "run_times": ["structure search with the learned potential PET-MAD and D3 (54 atoms): 94 s on 16 vCPUs (Intel Xeon).", "r²SCAN+rVV10 relaxation of a slab in our DFT code, 3 runs (18 to 54 atoms): 24 to 455 s each on 16 vCPUs (AMD EPYC, Intel Xeon).", "r²SCAN+rVV10 single point of a slab in our DFT code, 3 runs (18 to 54 atoms): 18 to 92 s each on 16 vCPUs (AMD EPYC)."]}